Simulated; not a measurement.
{"formula": "CH2HgN5", "space_group": "P2_1/c", "property": "spin–orbit splittings at the band edges", "method": {"name": "r²SCAN with spin–orbit coupling", "program": "dft", "known_error": "In our tests on 11 semiconductors with no atom heavier than tellurium, r²SCAN's split-off energies were typically 5% under the measured ones (in Carrier and Wei, arXiv:cond-mat/0403409), while its gaps are usually too narrow, and its spin splittings have had only one test against measurement (Sakano et al., arXiv:1205.3005)."}, "notes": ["The bands, and so the gap, were made self-consistent with spin–orbit coupling, with no atom moved.", "The crystal has an inversion, which with time reversal keeps every level twofold, so no band's spins are split.", "Coordinates of k are in the reciprocal axes of the conventional cell.", "The remaining notes are on the crystal's structure and ground state.", "The gap in r²SCAN+rVV10 is typically 20 to 30% too narrow, by our tests."], "values": {"r²SCAN_gap_without_the_coupling_eV": 3.61, "r²SCAN_gap_with_the_coupling_eV": 3.62, "valence_top_at": "zone-boundary point k = (0.5, 0, 0)", "conduction_bottom_at": "Γ", "valence_spin_splitting_meV": 0, "valence_spin_splitting_coefficient_α_eV_Å": 0, "conduction_spin_splitting_meV": 0, "conduction_spin_splitting_coefficient_α_eV_Å": 0}, "structure": {"cell": {"a": 5.073, "b": 13.016, "c": 6.613, "beta": 104.12}, "sites": [["Hg", "4e", 0.0498, 0.0948, 0.031], ["C", "4e", 0.4349, 0.7218, 0.2381], ["N", "4e", 0.2422, 0.1726, 0.6271], ["N", "4e", 0.3063, 0.2265, 0.1504], ["N", "4e", 0.2864, 0.6347, 0.1874], ["N", "4e", 0.3406, 0.6828, 0.6942], ["N", "4e", 0.4519, 0.1193, 0.7199], ["H", "4e", 0.1215, 0.6406, 0.0631], ["H", "4e", 0.3904, 0.5675, 0.1956]], "relaxed_in": "r²SCAN+rVV10", "starting_structure": "a measured one from the Crystallography Open Database"}, "ground_state": {"method": "r²SCAN+rVV10", "program": "dft", "energy_above_hull_meV_per_atom": 256, "magnetic_order": "none"}, "notes_on_the_results": {"notes": ["Without the coupling, neither edge is a threefold level that lies clear of the other bands, so no split-off energy is given."]}, "run_times": {"this_property": ["r²SCAN single point (36 atoms, 24 k-points): 13 s on 4 vCPUs (AMD EPYC).", "r²SCAN single point (36 atoms, 100 k-points): 19 s on 16 vCPUs (AMD EPYC).", "r²SCAN single point with band energies, 2 runs (36 atoms, 24 k-points): 14 s (bands at 21 k-points) and 24 s (bands at 64 k-points) on 16 vCPUs (AMD EPYC).", "r²SCAN+SOC single point with band energies (36 atoms, 24 k-points, with a search for the band edges over many further k-points): 31 s on 16 vCPUs (AMD EPYC).", "Together these used 24 vCPU-minutes."]}}